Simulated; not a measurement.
{"film": "amorphous Ga–Zn oxide (Ga:Zn = 5:1)", "defect": "one H in an oxygen vacancy", "method": "Plane-wave PAW DFT in VASP 6.6.1, with the potentials In_d, Ga_d_GW, Zn, O and H, at 450 eV, in a periodic amorphous cell of about 72 metal atoms, made self-consistent at the one k-point (¼, ¼, ¼). Each run begins with a rough one in PBEsol, which in a charged cell gives a BRMIX warning, as it starts from neutral atoms. Every run is a single point at a structure that r²SCAN relaxed in our DFT code, in a cell that a learned potential had quenched. A defect's structure is a minimum from a search about one site. It needn't be the lowest there, nor its charge the stable one. The cell has one defect for about 100 O, and a uniform background cancels any charge. Its O are matched to the perfect film's by the least movement, which also names any vacant site, and a distance from the defect is from the nearest of that site and its H. r²SCAN and LAK are meta-GGAs, and HSE06 is a screened hybrid. A quadrupole coupling, as NMR sees it, is C_Q = eQV_zz/h, where V_zz is the largest principal value in size of the electric field gradient at the nucleus, with the atoms at rest and no spin. η is that tensor's asymmetry, from 0 to 1, and near 1 the sign of C_Q means little. Q is 2.85783 for ²H, −25.58 for ¹⁷O, 772 for ¹¹⁵In, 107 for ⁷¹Ga and 122 for ⁶⁷Zn, in mb (Pyykkö, Mol. Phys. 116, 1328, 2018), the last good to 8%. The cores are frozen, so their polarisation is left out. The atoms described are any H, any hydroxyl's O, the nearest metal to any H on metal and, where electrons are trapped, the nearby metal or pair of metals whose spheres gain most s electrons in r²SCAN. Beside an H, those must also match the metals that hold the electrons in our DFT code. If that leaves no O or no metal, the most changed one is added, which is that within 4 Å whose 1s level the defect moves most, up or down. In, Ga and Zn count as bonded to O within 2.65, 2.35 and 2.5 Å, and to H within 2.45, 2.2 and 2.25, and H to O within 1.3.", "film's_making": "The film is modelled by 8 cubic, periodic and stoichiometric cells of 174 atoms, with no surface and no hydrogen of their own. A learned potential cooled each from a melt, at 10 K/ps from 1,900 to 700 K, at no pressure. r²SCAN relaxed the cells to zero pressure, though a cube keeps a shear stress of about 1 GPa, and aged them: it put a vacancy (neutral, and +2) or a proton at each O, or a hydride beside each metal atom, relaxed, undid that and relaxed again, and kept any form that was over 0.04 eV lower with no O–O or metal–metal bond. A wider search can still find lower ones. A sputtered or ALD film isn't made so, and its structure may differ.", "known_errors": "Against PySCF's r²SCAN with all electrons in 11 small molecules, the gradients at In, Ga and Zn were on average 10 to 12% too small with the usual potentials, and 2 to 4% with semicore ones, which free the next s and p shells. With either they were about 4% too small at O, and 3% too large at H. In four cells of amorphous InGaZnO₄, semicore potentials raised In's by 10%, Ga's by 9% and Zn's by 4%. No value here is corrected for that. In five defects' cells with the usual potentials, a cutoff of 600 eV or four k-points moved an element's in r²SCAN by under 1% on average. No larger cell was tried, and no second code has repeated a film.", "lab_check": "Against seven measured couplings of Zn, Ga and O in crystalline oxides and hydroxides, r²SCAN's median miss was 20%, which misses our bar of 15%, LAK's 20% and HSE06's 18%. r²SCAN's were 20 to 26% too small at three Ga, 43% at the one Zn, and up to 17% too large at three O. With semicore potentials, which we tried afterwards, its median miss was 18%. We found none at In or H, or in a film.", "series": "Quadrupole couplings: single H atoms in oxygen vacancies in amorphous Ga–Zn oxide (Ga:Zn = 5:1)", "cell": {"name": "cell 4, site 169", "atoms_with_no_defect": "Ga60 Zn12 O102", "side_Å": 12.78, "film's_density_g/cm³": 5.2}, "charge": "−1", "hydrogen_is": "H on metal", "metals_about_the_vacant_site_in_the_perfect_film": "Ga3", "atoms_within_4_Å_of_the_defect_or_described_below,_by_their_numbers_in_this_cell,_xyz_in_Å": "the vacant site: -0.73 1.29 0.10; H 173: 0.00 0.00 0.00; Ga 37: -1.24 -0.64 0.66; Ga 46: 0.38 2.37 0.30; Ga 53: -2.02 2.28 0.43; O 132: -2.80 0.54 0.62; O 120: 1.91 1.43 -0.22; O 172: -1.84 -1.71 -1.04; O 115: 0.66 2.38 2.26; O 163: -0.80 -2.46 1.08; O 98: -1.06 -0.02 2.61; O 78: -2.14 2.92 2.30; O 87: 2.42 -0.27 1.99; O 127: 0.91 3.83 -0.80; Ga 59: -0.87 1.72 3.23; O 119: 2.85 -1.20 -0.84; O 129: -3.31 3.08 -0.61; Ga 24: 3.24 0.11 0.41; Ga 54: -0.92 -3.29 -0.79; Ga 11: 2.22 1.99 -1.93; Ga 6: 1.89 1.06 3.00; Zn 64: 2.36 -2.89 -0.15; O 103: 0.85 2.44 -3.10; Zn 63: -4.34 1.37 -1.04; O 102: 0.82 -3.56 -1.28; O 107: -3.57 0.31 -2.49", "about_this_form": ["The perfect film here is a lower form of the cell, to which the search for this defect led.", "Its H is bonded as at charge +1, and metals nearby trap the two further electrons. Except in Ga-rich films with no In, such forms nearly always lie over their site's form at +1 in HSE06, even with the Fermi level at the conduction edge."], "nuclei": [{"nucleus": "²H of atom 173", "is": "an H on metal", "neighbours_(and_how_many_O_each_metal_has)": "Ga at 1.54 Å (4 O); nearest O at 2.40 and 2.72 Å", "C_Q_MHz": {"r²SCAN": 0.078, "LAK": 0.082, "HSE06": 0.078}, "η": {"r²SCAN": 0.08, "LAK": 0.08, "HSE06": 0.08}}, {"nucleus": "¹⁷O of atom 115", "is": "the most changed O within 4 Å", "neighbours_(and_how_many_O_each_metal_has)": "Ga at 1.93 Å (5 O), Ga at 1.94 Å (4 O), Ga at 1.97 Å (3 O), Zn at 2.25 Å (6 O)", "from_the_defect_Å": 2.79, "in_the_perfect_film": "Ga at 1.83 Å (4 O), Ga at 1.84 Å (5 O), Zn at 2.03 Å (5 O)", "moved_from_there_Å": 0.23, "in_the_perfect_film_in_r²SCAN": {"C_Q_MHz": 4.87, "η": 0.86}, "C_Q_MHz": {"r²SCAN": 2.08, "LAK": 2.02, "HSE06": 2.14}, "η": {"r²SCAN": 0.65, "LAK": 0.67, "HSE06": 0.65}}, {"nucleus": "⁷¹Ga of atom 37", "is": "the nearest metal to an H on metal", "neighbours": "O at 1.92, 1.95, 2.06 and 2.09 Å; H at 1.54 Å; nearest metal Ga at 3.02 Å", "from_the_defect_Å": 1.54, "in_the_perfect_film": "O at 1.89, 1.94, 1.95, 2.01 and 2.06 Å; nearest metal Ga at 2.83 Å", "moved_from_there_Å": 0.16, "in_the_perfect_film_in_r²SCAN": {"C_Q_MHz": -22.1, "η": 0.72}, "C_Q_MHz": {"r²SCAN": 21.8, "LAK": 22.0, "HSE06": 22.4}, "η": {"r²SCAN": 0.98, "LAK": 0.96, "HSE06": 0.97}}, {"nucleus": "⁷¹Ga of atom 53", "is": "a metal with a share of the trapped electrons", "neighbours": "O at 1.84, 1.92 and 1.98 Å; nearest metal Ga at 2.40 Å", "from_the_defect_Å": 1.66, "in_the_perfect_film": "O at 1.80, 1.86, 1.86 and 1.87 Å; nearest metal Zn at 2.78 Å", "moved_from_there_Å": 0.34, "s_electrons_gained_in_r²SCAN": 0.11, "in_the_perfect_film_in_r²SCAN": {"C_Q_MHz": -16.5, "η": 0.92}, "C_Q_MHz": {"r²SCAN": -27.6, "LAK": -28.9, "HSE06": -28.9}, "η": {"r²SCAN": 0.65, "LAK": 0.62, "HSE06": 0.63}}, {"nucleus": "⁷¹Ga of atom 46", "is": "a metal with a share of the trapped electrons", "neighbours": "O at 1.87, 1.91 and 1.97 Å; nearest metal Ga at 2.40 Å", "from_the_defect_Å": 1.56, "in_the_perfect_film": "O at 1.81, 1.83, 1.86 and 1.87 Å; nearest metal Ga at 2.97 Å", "moved_from_there_Å": 0.43, "s_electrons_gained_in_r²SCAN": 0.1, "in_the_perfect_film_in_r²SCAN": {"C_Q_MHz": -14.9, "η": 0.33}, "C_Q_MHz": {"r²SCAN": -31.8, "LAK": -33.0, "HSE06": -33.0}, "η": {"r²SCAN": 0.72, "LAK": 0.7, "HSE06": 0.71}}], "other_atoms_within_4_Å": {"columns": "the atom (and its neighbours), its distance from the defect in Å, C_Q in MHz in the perfect film in r²SCAN, the same here in r²SCAN, LAK and HSE06, and η here in r²SCAN", "rows": ["O 132 (Ga3Zn) 2.26 4.16 4.47 4.28 4.63 0.31", "O 120 (Ga3) 2.40 5.86 6.03 5.66 6.23 0.07", "O 172 (Ga3) 2.72 4.94 4.90 4.45 5.14 0.61", "O 163 (Ga3Zn, was Ga3) 2.80 -4.88 -3.35 -3.21 -3.49 0.40", "O 98 (Ga3) 2.82 6.38 6.11 5.79 6.30 0.07", "O 78 (Ga4) 3.08 3.21 -2.12 -2.03 -2.19 0.95", "O 87 (Ga2) 3.14 -4.77 5.51 5.25 5.65 0.75", "O 127 (Ga2Zn) 3.16 4.69 4.43 4.17 4.55 0.34", "Ga 59 (5 O) 3.16 23.2 15.7 15.8 16.2 0.86", "O 119 (Ga2Zn) 3.21 5.20 5.31 4.88 5.48 0.54", "O 129 (Ga2Zn) 3.21 6.00 5.33 4.95 5.54 0.92", "Ga 24 (5 O) 3.27 -14.5 -14.9 -15.1 -15.6 0.31", "Ga 54 (5 O) 3.51 16.3 21.9 22.2 22.7 0.71", "Ga 11 (4 O) 3.55 -16.8 17.4 17.6 17.8 0.84", "Ga 6 (4 O) 3.70 -33.1 -34.4 -34.4 -36.0 0.26", "Zn 64 (4 O) 3.74 18.0 17.6 18.0 -18.1 0.99", "O 103 (Ga2Zn) 3.75 5.02 4.48 4.05 4.71 0.31", "Zn 63 (5 O) 3.79 -13.9 -9.9 -10.1 -10.2 0.29", "O 102 (Ga2Zn) 3.87 4.20 4.42 4.08 4.60 0.89", "O 107 (GaZn2) 3.96 5.14 4.98 4.53 5.17 0.63"]}, "run_times": ["r²SCAN ground state, with core levels and field gradients, in VASP, 2 runs (174 atoms): 608 to 703 s each on 16 vCPUs (AMD EPYC).", "LAK ground state, with core levels and field gradients, in VASP (174 atoms): 685 s on 16 vCPUs (AMD EPYC).", "HSE06 ground state, with core levels and field gradients, in VASP (174 atoms): 2,456 s on 16 vCPUs (AMD EPYC)."]}